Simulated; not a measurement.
{"formula": "W17O47", "space_group": "P2/m", "property": "band gap", "method": {"name": "HSE06, without phonons or spin–orbit coupling", "program": "dft", "known_error": "In our tests HSE06 left no gap in two magnets that are measured to have one of about 1 eV or more."}, "notes": ["The calculation keeps the crystal's symmetry, so it could miss a gap that needs orbitals or charges to order, or atoms to pair.", "Spin–orbit coupling, which is left out, can open a gap in a partly filled 4d or 5d shell.", "An atomic sphere holds only a third to three quarters of a 4d or 5d ion's spin.", "The remaining notes are on the crystal's structure and ground state.", "The magnetic orders were compared without spin–orbit coupling, which is strong on W, and can change which is lowest.", "r²SCAN+U can choose the wrong magnetic order, or give one to a crystal that really has none.", "A U can give moments to a compound with one d electron that really has none, as it does the metal SrVO₃, and VO₂, whose ions really pair."], "caution": "Some of these results are doubtful; see the notes after them.", "structure": {"cell": {"a": 12.416, "b": 3.788, "c": 18.913, "beta": 102.77}, "sites": [["W", "1a", 0, 0, 0], ["W", "2m", 0.0027, 0, 0.1945], ["W", "2m", 0.078, 0, 0.6239], ["W", "2m", 0.2179, 0, 0.4651], ["W", "2m", 0.2592, 0, 0.7844], ["W", "2m", 0.281, 0, 0.9598], ["W", "2m", 0.3061, 0, 0.2881], ["W", "2m", 0.3901, 0, 0.6493], ["W", "2m", 0.4702, 0, 0.1438], ["O", "1b", 0, 0.5, 0], ["O", "2m", 0.0329, 0, 0.106], ["O", "2m", 0.072, 0, 0.4005], ["O", "2m", 0.0933, 0, 0.7329], ["O", "2m", 0.1196, 0, 0.5395], ["O", "2m", 0.1406, 0, 0.2486], ["O", "2m", 0.1611, 0, 0.9984], ["O", "2m", 0.1735, 0, 0.86], ["O", "2m", 0.2427, 0, 0.6753], ["O", "2m", 0.28, 0, 0.388], ["O", "2m", 0.3383, 0, 0.5494], ["O", "2m", 0.3621, 0, 0.1931], ["O", "2m", 0.3729, 0, 0.8818], ["O", "2m", 0.3941, 0, 0.0455], ["O", "2m", 0.4114, 0, 0.7625], ["O", "2m", 0.4627, 0, 0.337], ["O", "2n", 0.0103, 0.5, 0.8044], ["O", "2n", 0.0812, 0.5, 0.6308], ["O", "2n", 0.2147, 0.5, 0.4701], ["O", "2n", 0.2596, 0.5, 0.783], ["O", "2n", 0.2876, 0.5, 0.9563], ["O", "2n", 0.304, 0.5, 0.2854], ["O", "2n", 0.3839, 0.5, 0.6515], ["O", "2n", 0.4792, 0.5, 0.142]], "relaxed_in": "r²SCAN+U (U = 3 eV on W)", "starting_structure": "a calculated one from the Materials Project"}, "values": {"band_gap_eV": 0.0, "sizes_of_the_largest_moments_within_atomic_spheres_μB": {"W": 0.4}}, "ground_state": {"method": "r²SCAN+U", "program": "dft", "energy_above_hull_meV_per_atom": 0, "band_gap_eV": 0.0, "band_gap_with_spin_orbit_eV": 0.0, "magnetic_order": "ferrimagnetic", "kind_of_order_is_decided_in_this_method": false}, "notes_on_the_results": {"notes": ["Neither spin has a gap at the Fermi level in HSE06.", "HSE06's run for the gap ends with other moments than the ground state's: the net moment per formula unit goes from 1.72 to 1.34 μB.", "The remaining notes are on the crystal's structure and ground state.", "The magnetic order is undecided, since the lowest states are too close to rank with confidence.", "The ground state's Fermi level lies about 1.3 eV above a gap of about 1.1 eV, with 8 electrons between them for every 64 atoms.", "The crystal comes out as a metal with its U, which suits insulators: a U favours moments, and an order of charges or orbitals that would open a gap can be missed."]}, "run_times": {"this_property": ["HSE06 single point with band energies (64 atoms, 6 k-points, bands at 5 k-points, spin-polarised): 27 min on 32 vCPUs (AMD EPYC).", "PBEsol+U single point, 2 runs (64 atoms, 4 k-points, spin-polarised): 44 to 48 s each on 4 vCPUs (AMD EPYC).", "PBEsol+U search for the lowest filling of the orbitals (64 atoms, 4 k-points, spin-polarised, light settings): 2.8 min on 16 vCPUs (AMD EPYC).", "HSE06 single point with band energies, with its SCF unconverged, 2 runs (64 atoms, 6 k-points, bands at 5 k-points, spin-polarised): 4.1 to 6.4 min each on 32 vCPUs (AMD EPYC).", "Together these used 21 vCPU-hours."]}}